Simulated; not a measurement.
{"material": "amorphous SiO₂/largely crystalline HfO₂ with an oxide layer of 50% Tb and 50% Zr", "family": "dipole layers between amorphous silica and largely crystalline hafnia", "design": {"dopant": "Zr", "codopant": "Tb", "share": 50}, "added_cations_1e14_per_cm2": {"Tb": 3.63, "Zr": 3.63}, "method": "Learned potentials made this structure. NEP89 quenched the two films, and PET-MAD relaxed them, and then, with every mass set to 25 u, melted the middle of the stack at 5000 K, held it at 3200 K for 4.5 ps, cooled it to 1400 K in 9 ps and then to 100 K, and relaxed it. r²SCAN in our DFT code at 500 eV (PAW, Γ point, dipole correction) then relaxed it for up to 12 steps, towards 0.12 eV/Å. Atoms tagged 0 stayed where the potentials put them, and those tagged 2 moved as one body. The undoped stacks' and crystalline oxides' values were calculated beforehand in our DFT code, with the same PAW files. A threshold shift is the vacuum step of a blank, which is the same stack with a layer of HfO₂, less this stack's. The learned potential is poor for open 4f shells, so it melted Y in place of Tb, and only the DFT relaxation tells the two apart. There Tb is trivalent, with its 4f electrons held in the core, so their levels are left out of the gap.", "check_against_measurements": "This method missed its check: for six elements, differences between mean shifts were 0.32 V off, where 0.25 was allowed and predicting no change gives 0.44. That supports a large change's direction, and not its size. The other quantities are unchecked. No measured shift was compared for Tb. No measured shift was compared for Zr.", "limits": "There is no silicon channel, gate metal or fixed charge, and the layer was put at the interface by hand. The potentials have no explicit long-range electrostatics. PET-MAD's energies favour large dipoles more than r²SCAN's do, so it probably exaggerates differences between layers. The slab's free faces can set its gap. The melt's height is fixed by an assumed volume for each oxide, which the added thickness mostly repeats.", "note": "This is one small glass. Its step scatters from glass to glass by 0.6 to 1.2 V, depending on the layer, so only the mean of many is a prediction. A state's shares are as our DFT code divides it among the atoms, and another division would give other shares.", "caution": "Some of these results are doubtful; see the notes after them.", "zero_of_the_shifts": "The blank only adds HfO₂ to HfO₂, which should shift nothing, yet its vacuum step lies 0.26 ± 0.05 V from that of the stack with no layer, for an unknown cause. So the zero of these shifts is unsure by about that much, and those from the blank were mostly more negative than the measured ones.", "threshold_shift_of_all_cells_V": {"mean": -0.348, "standard_error": 0.06, "cells": 125, "mean_from_the_stack_with_no_layer": -0.085}, "r2SCAN": {"vacuum_step_hafnia_less_silica_eV": -0.895, "slab_gap_eV": 4.321, "highest_filled_state_shares": {"Si": 0.0, "O": 0.94, "Hf": 0.06, "Tb": 0.0, "Zr": 0.0}, "lowest_empty_state_shares": {"Si": 0.06, "O": 0.57, "Hf": 0.07, "Tb": 0.17, "Zr": 0.14}, "threshold_shift_V": -0.938, "largest_force_left_eV_per_angstrom": 0.079, "dopants": {"Tb": {"effective_coordination_number": 5.13, "oxygen_bond_angstrom": 2.269, "share_of_its_oxygens_on_Si": 0.33, "share_of_its_oxygens_on_Hf": 0.56}, "Zr": {"effective_coordination_number": 4.77, "oxygen_bond_angstrom": 2.054, "share_of_its_oxygens_on_Si": 0.61, "share_of_its_oxygens_on_Hf": 0.22}}, "Si_O_Si_bridges": 40, "oxygens_on_one_Si": 16, "O_O_bonds": 0}, "structure_from_the_learned_potentials": {"cell_angstrom": [10.5, 10.5, 29.0], "elements": "Si O O O O Si O Si O O O O O O O O Si O O O O Si Si O Si Si Si Si O O O O O O O O O Si O O O Si Si O O O Si O Si Si Si Si O O Si O O O O O O O Si Si O O Si Si O Si O O Hf O O O Hf O O Hf O Hf Hf Hf O O O Hf Hf Hf O O O O O O O O O O O Hf O Hf Hf O O O Hf Hf O Hf O Hf O O O O O Hf Hf O O O O O Hf O O O O Hf Hf O Hf O O O O O O O Hf Hf Tb Tb Tb Zr O O Zr O O O O O O O Zr O O Zr O Tb O O", "tags": "1111100110011010000000000111011101111111110010011001101101101011000000012121111111212112121212121221222211211111112122222122211122122111222212221111111111111111111111", "positions_angstrom": [[1.95, 9.554, 11.145], [4.586, 4.529, 10.745], [4.539, 4.796, 13.396], [2.43, 8.001, 10.849], [4.191, 0.021, 10.292], [8.188, 0.898, 6.67], [1.486, 5.811, 5.021], [1.45, 4.085, 12.371], [0.007, 7.096, 10.412], [5.612, 6.841, 7.017], [10.018, 4.666, 8.28], [8.376, 2.716, 10.487], [8.794, 5.836, 13.976], [2.063, 1.444, 7.641], [8.857, 9.186, 10.107], [3.98, 1.221, 5.692], [5.26, 0.381, 6.263], [0.76, 6.857, 7.336], [5.217, 0.581, 7.863], [10.128, 4.132, 5.774], [8.543, 2.496, 6.996], [6.962, 6.324, 7.816], [1.515, 7.2, 5.93], [6.756, 0.891, 5.858], [4.861, 9.972, 8.972], [1.555, 6.654, 10.691], [9.864, 2.215, 10.823], [9.786, 8.353, 11.093], [9.312, 0.175, 5.695], [0.297, 3.422, 11.459], [6.96, 4.566, 11.67], [3.445, 6.386, 16.163], [3.102, 7.544, 6.144], [2.762, 10.189, 12.406], [2.788, 3.204, 12.107], [1.352, 4.324, 13.973], [6.297, 9.413, 9.617], [8.382, 4.592, 14.919], [1.699, 10.311, 9.745], [10.487, 1.619, 9.429], [6.45, 5.767, 9.286], [4.314, 3.717, 12.125], [1.259, 4.335, 5.734], [4.125, 8.691, 8.278], [1.867, 5.7, 9.447], [7.865, 5.227, 6.95], [2.407, 1.551, 6.01], [8.604, 8.597, 14.682], [9.279, 7.372, 13.901], [0.943, 5.465, 8.157], [9.067, 4.085, 7.029], [7.742, 9.161, 8.945], [6.295, 2.583, 16.674], [0.387, 9.993, 7.56], [4.774, 6.48, 13.274], [0.394, 9.359, 11.732], [1.448, 0.438, 5.314], [7.054, 0.63, 13.063], [1.647, 5.674, 11.972], [7.754, 7.709, 8.249], [9.512, 1.322, 12.163], [8.077, 10.421, 8.015], [5.95, 5.454, 10.802], [0.064, 4.445, 16.854], [0.643, 8.482, 5.377], [5.111, 9.277, 5.938], [0.287, 9.986, 5.937], [4.492, 8.036, 6.822], [2.027, 2.975, 5.277], [0.948, 0.635, 8.561], [1.867, 4.512, 7.237], [9.717, 3.856, 15.571], [8.483, 9.691, 22.441], [7.562, 5.2, 16.15], [4.602, 9.684, 23.927], [6.727, 7.539, 19.404], [10.01, 0.834, 19.637], [7.673, 3.419, 14.081], [1.433, 4.871, 19.222], [2.658, 6.226, 18.221], [3.552, 6.419, 20.094], [4.838, 7.98, 19.905], [0.648, 0.93, 23.538], [2.154, 9.621, 18.395], [7.368, 0.942, 22.158], [9.398, 4.647, 18.011], [3.3, 7.139, 13.521], [5.9, 0.937, 23.551], [10.163, 4.289, 19.94], [3.24, 6.176, 22.447], [3.403, 2.612, 20.376], [1.793, 9.678, 23.965], [9.128, 6.158, 20.15], [4.602, 6.179, 23.928], [1.228, 7.69, 18.634], [1.795, 6.175, 23.965], [0.95, 3.148, 17.198], [7.048, 6.191, 23.979], [1.798, 2.676, 23.964], [0.709, 2.464, 19.799], [4.652, 4.435, 21.963], [0.651, 7.928, 23.542], [4.649, 0.932, 21.966], [0.65, 4.428, 23.541], [2.426, 2.957, 18.687], [2.378, 1.493, 15.318], [4.606, 2.687, 23.92], [0.488, 10.373, 14.395], [7.306, 2.756, 18.454], [7.417, 9.483, 18.52], [0.746, 9.752, 20.002], [4.503, 0.911, 19.915], [3.62, 4.354, 17.857], [10.074, 8.036, 19.795], [9.895, 0.942, 21.954], [6.002, 2.062, 19.561], [9.9, 7.936, 21.958], [4.653, 7.927, 21.969], [9.853, 9.691, 23.912], [5.899, 4.438, 23.553], [8.486, 6.191, 22.446], [3.387, 9.595, 20.261], [7.371, 7.939, 22.161], [7.048, 2.689, 23.973], [7.045, 9.689, 23.97], [8.716, 9.634, 20.248], [7.652, 6.249, 18.107], [5.852, 9.87, 19.674], [2.122, 0.928, 22.15], [9.854, 6.186, 23.92], [3.184, 0.996, 18.343], [8.484, 2.692, 22.442], [3.238, 9.678, 22.448], [0.988, 5.724, 16.566], [4.757, 8.163, 16.109], [6.632, 4.636, 18.589], [9.897, 4.439, 21.957], [2.126, 7.926, 22.157], [7.37, 4.444, 22.162], [2.122, 4.427, 22.152], [8.719, 2.776, 20.143], [9.856, 2.687, 23.914], [5.901, 7.935, 23.556], [3.238, 2.679, 22.443], [0.229, 1.467, 15.939], [6.493, 0.79, 15.42], [5.031, 0.068, 12.241], [1.893, 6.163, 14.633], [0.556, 0.35, 17.807], [5.468, 6.728, 11.789], [2.565, 10.293, 14.575], [4.728, 10.037, 14.469], [6.234, 9.567, 16.822], [5.603, 7.035, 14.535], [8.68, 0.872, 15.204], [5.264, 2.387, 12.272], [8.879, 8.034, 18.114], [2.768, 9.182, 16.253], [9.148, 10.323, 13.627], [0.386, 7.332, 14.171], [3.835, 8.126, 18.138], [7.405, 2.669, 12.245], [5.932, 6.817, 17.135], [5.336, 4.781, 16.508], [8.912, 7.904, 12.364], [8.357, 0.848, 18.272]]}, "structure_after_r2SCAN": {"cell_angstrom": [10.5, 10.5, 29.0], "elements": "Si O O O O Si O Si O O O O O O O O Si O O O O Si Si O Si Si Si Si O O O O O O O O O Si O O O Si Si O O O Si O Si Si Si Si O O Si O O O O O O O Si Si O O Si Si O Si O O Hf O O O Hf O O Hf O Hf Hf Hf O O O Hf Hf Hf O O O O O O O O O O O Hf O Hf Hf O O O Hf Hf O Hf O Hf O O O O O Hf Hf O O O O O Hf O O O O Hf Hf O Hf O O O O O O O Hf Hf Tb Tb Tb Zr O O Zr O O O O O O O Zr O O Zr O Tb O O", "tags": "1111100110011010000000000111011101111111110010011001101101101011000000012121111111212112121212121221222211211111112122222122211122122111222212221111111111111111111111", "positions_angstrom": [[1.888, 9.526, 11.124], [4.549, 4.466, 10.667], [4.465, 4.78, 13.313], [2.38, 7.984, 10.817], [4.147, 0.051, 10.24], [8.188, 0.898, 6.67], [1.486, 5.811, 5.021], [1.411, 4.038, 12.325], [-0.041, 7.028, 10.436], [5.612, 6.841, 7.017], [10.018, 4.666, 8.28], [8.337, 2.73, 10.384], [8.684, 5.804, 13.844], [2.063, 1.444, 7.641], [8.867, 9.187, 10.065], [3.98, 1.221, 5.692], [5.26, 0.381, 6.263], [0.76, 6.857, 7.336], [5.217, 0.581, 7.863], [10.128, 4.132, 5.774], [8.543, 2.496, 6.996], [6.962, 6.324, 7.816], [1.515, 7.2, 5.93], [6.756, 0.891, 5.858], [4.861, 9.972, 8.972], [1.523, 6.626, 10.694], [9.818, 2.228, 10.75], [9.74, 8.314, 11.061], [9.312, 0.175, 5.695], [0.246, 3.43, 11.395], [6.901, 4.521, 11.618], [3.343, 6.321, 16.018], [3.102, 7.544, 6.144], [2.709, 10.168, 12.354], [2.742, 3.161, 12.034], [1.296, 4.252, 13.923], [6.293, 9.419, 9.626], [8.277, 4.554, 14.783], [1.664, 10.302, 9.741], [10.468, 1.63, 9.376], [6.443, 5.744, 9.256], [4.267, 3.675, 12.058], [1.259, 4.335, 5.734], [4.125, 8.691, 8.278], [1.856, 5.688, 9.447], [7.865, 5.227, 6.95], [2.407, 1.551, 6.01], [8.548, 8.562, 14.627], [9.186, 7.337, 13.82], [0.943, 5.465, 8.157], [9.067, 4.085, 7.029], [7.733, 9.162, 8.935], [6.186, 2.538, 16.544], [0.387, 9.993, 7.56], [4.703, 6.467, 13.18], [0.342, 9.315, 11.701], [1.448, 0.438, 5.314], [7.025, 0.568, 12.945], [1.651, 5.635, 11.964], [7.754, 7.709, 8.249], [9.45, 1.326, 12.076], [8.077, 10.421, 8.015], [5.9, 5.407, 10.745], [-0.047, 4.418, 16.704], [0.643, 8.482, 5.377], [5.111, 9.277, 5.938], [0.287, 9.986, 5.937], [4.492, 8.036, 6.822], [2.027, 2.975, 5.277], [0.948, 0.635, 8.561], [1.867, 4.512, 7.237], [9.614, 3.826, 15.421], [8.388, 9.617, 22.278], [7.456, 5.164, 16.007], [4.508, 9.61, 23.764], [6.614, 7.486, 19.242], [9.904, 0.774, 19.478], [7.563, 3.366, 13.972], [1.326, 4.814, 19.087], [2.555, 6.153, 18.093], [3.45, 6.351, 19.941], [4.732, 7.925, 19.749], [0.554, 0.855, 23.375], [2.042, 9.553, 18.256], [7.273, 0.868, 21.994], [9.292, 4.61, 17.863], [3.246, 7.152, 13.432], [5.805, 0.863, 23.388], [10.06, 4.225, 19.782], [3.145, 6.101, 22.284], [3.295, 2.536, 20.213], [1.699, 9.603, 23.802], [9.021, 6.094, 20.014], [4.508, 6.104, 23.765], [1.125, 7.626, 18.49], [1.7, 6.1, 23.802], [0.846, 3.134, 17.059], [6.953, 6.116, 23.816], [1.703, 2.602, 23.801], [0.601, 2.401, 19.635], [4.558, 4.36, 21.8], [0.556, 7.853, 23.379], [4.554, 0.858, 21.803], [0.555, 4.353, 23.378], [2.323, 2.878, 18.533], [2.299, 1.471, 15.215], [4.511, 2.612, 23.757], [0.418, 10.337, 14.264], [7.202, 2.699, 18.32], [7.32, 9.418, 18.383], [0.633, 9.691, 19.842], [4.398, 0.844, 19.757], [3.503, 4.285, 17.715], [9.966, 7.96, 19.633], [9.801, 0.867, 21.791], [5.904, 1.988, 19.417], [9.805, 7.862, 21.795], [4.558, 7.852, 21.806], [9.758, 9.616, 23.749], [5.804, 4.363, 23.39], [8.391, 6.116, 22.284], [3.277, 9.528, 20.1], [7.276, 7.864, 21.998], [6.954, 2.614, 23.81], [6.95, 9.614, 23.807], [8.616, 9.567, 20.084], [7.526, 6.185, 17.946], [5.742, 9.804, 19.51], [2.027, 0.853, 21.987], [9.759, 6.111, 23.757], [3.095, 0.927, 18.182], [8.389, 2.617, 22.279], [3.144, 9.604, 22.285], [0.861, 5.704, 16.41], [4.656, 8.11, 15.982], [6.531, 4.571, 18.44], [9.802, 4.365, 21.794], [2.031, 7.852, 21.994], [7.275, 4.37, 21.999], [2.027, 4.352, 21.988], [8.616, 2.708, 19.981], [9.761, 2.613, 23.751], [5.806, 7.86, 23.392], [3.143, 2.604, 22.28], [0.135, 1.446, 15.808], [6.417, 0.735, 15.324], [5.002, 0.002, 12.189], [1.819, 6.13, 14.514], [0.46, 0.314, 17.665], [5.389, 6.689, 11.691], [2.479, 10.262, 14.49], [4.64, 10.009, 14.385], [6.134, 9.489, 16.691], [5.559, 7.03, 14.411], [8.6, 0.832, 15.074], [5.209, 2.344, 12.233], [8.77, 7.957, 17.966], [2.648, 9.11, 16.126], [9.073, 10.27, 13.514], [0.299, 7.278, 14.016], [3.725, 8.057, 17.993], [7.348, 2.611, 12.139], [5.789, 6.73, 17.001], [5.207, 4.694, 16.346], [8.8, 7.923, 12.301], [8.249, 0.79, 18.096]]}, "notes_on_the_results": {"known_limit": "Where our DFT code holds a lanthanide's 4f shell in the core, it uses pslibrary's PAW files with an added f projector. That projector was set by agreement with VASP, so a repeat in VASP isn't wholly independent. "}, "run_times": ["melt and quench of 2 cells with the learned potential PET-MAD, 64 runs (166 atoms): 2,493 to 5,575 s each on 4 vCPUs (AMD EPYC, Intel Xeon).", "r²SCAN relaxation in our DFT code, 127 runs (166 atoms): 112 to 939 s each on 16 vCPUs (AMD EPYC, Intel Xeon).", "HSE06 single point in our DFT code, 4 runs (166 atoms): 434 to 899 s each on 16 vCPUs (AMD EPYC, Intel Xeon)."]}